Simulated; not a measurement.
{"formula": "Ca3YAg4", "space_group": "P4/mmm", "property": "orbital make-up of the electronic states", "method": {"name": "r²SCAN, with Löwdin's projections of the states", "program": "our DFT code", "known_error": "In our tests on 61 crystals, our DFT code and VASP agreed within 0.05 eV on a centre and 1 point on a share nine times in ten, but another choice of orbitals often changes a share by 10 to 60% of itself, and typically moves a centre by 0.1 eV, or by 0.3 for an early metal's d and 0.7 for a metal's p."}, "notes": ["Our DFT code projects the states on free atoms' orbitals, made orthogonal by Löwdin's method, and our own script averages over energy, so counts and shares are approximate.", "A shell's centre is the mean energy of the middle 80% of its filled states, over all its element's atoms, and its marks are the means around their 10% and 90% points. Its count includes its share of the bonds, so a formally empty shell has one too.", "Energies are from the Fermi level, and states are counted down to −12 eV, or −17 for Y 4d. A shell may have gaps between its marks, so its centre is a mean and needn't be a level. Weight in a distant band can pull a mark far out, and the centre too.", "Densities of states are of both spins, and are converged to about 5%, except beside narrow peaks and in dips. Those at the Fermi level are averaged over about 0.1 eV, so beside a steep edge they take in its tail.", "The empty d shell of Ca is projected on for the shares, and not for the counts.", "The d shells of Ca and Y are wide enough to take in part of the neighbours' states, so their weight in the filled states and at the Fermi level can be too high."], "caution": "Some of these results are doubtful; see the notes after them.", "structure": {"cell": {"a": 3.672, "c": 14.682}, "sites": [["Ca", "1a", 0, 0, 0], ["Ca", "2g", 0, 0, 0.252], ["Y", "1b", 0, 0, 0.5], ["Ag", "2h", 0.5, 0.5, 0.1248], ["Ag", "2h", 0.5, 0.5, 0.3856]], "relaxed_in": "r²SCAN", "starting_structure": "a calculated one from the Alexandria database"}, "values": {"filled_shells": {"Y 4d": {"electrons_per_atom": 2.3, "centre_eV": -1.89, "lower_mark_eV": -5.3, "upper_mark_eV": -0.2}, "Ag 4d": {"electrons_per_atom": 9.9, "centre_eV": -5.1, "lower_mark_eV": -5.4, "upper_mark_eV": -4.7}}, "states_at_the_fermi_level_per_eV_per_atom": 0.81, "mean_states_per_eV_per_atom_in_ranges_from_the_fermi_level": {"−1.5 to 0 eV": 0.4, "−0.3 to 0 eV": 0.64, "0 to 0.3 eV": 0.75, "0 to 1.5 eV": 0.69}, "shares_at_the_fermi_level_percent": {"Ca 3d": 39, "Y 4d": 16, "Ag 4d": 3, "the rest": 42}, "states_at_the_fermi_level_per_eV_per_atom_of_its_element": {"Ca 3d": 0.84, "Y 4d": 1.07, "Ag 4d": 0.046}}, "ground_state": {"method": "r²SCAN", "program": "our DFT code", "energy_above_hull_meV_per_atom": 23, "magnetic_order": "none"}, "notes_on_the_results": {"notes": ["Within 1.5 eV of the Fermi level the density of states, per eV and atom and averaged over about 0.1 eV, is highest (0.83) at +0.05 eV. Within 1.5 eV of the Fermi level it is lowest (0.23) at −1.35 eV.", "The rest of the states lies in shells that aren't named, such as most elements' outer s, or in no orbital, as between the atoms. At the Fermi level it is so large that the named shells are a poor description. Most metals' empty p shells aren't projected on, so their neighbours' counts and shares take in part of that weight."]}, "run_times": {"this_property": ["Our DFT code, r²SCAN single point with density of states, 2 runs (8 atoms, 300 k-points, 1,620-point k-mesh for the density of states): 19 to 20 s each on 16 vCPUs (AMD EPYC).", "Of these, the runs added for the analysis of the shells (methods run: r²SCAN) used 5.3 vCPU-minutes.", "Of these, the runs added for the analysis of the Fermi level (methods run: r²SCAN) used 5.1 vCPU-minutes.", "A calculation may also rest on runs that weren't added for it."]}}